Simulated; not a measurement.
{"formula": "Sr2InSbO6", "space_group": "P2_1/c", "property": "band gap under pressure", "method": {"name": "r²SCAN, from cells of slightly less and more volume with the shape and atoms relaxed, at 0 K", "program": "dft", "known_error": "In our tests of r²SCAN on nine mostly stiff crystals without moments, the gap's dE/d ln V was on average 1.0 eV from the measured one and its dE/dP 7 meV per GPa, though a soft crystal's error per GPa can be many times that."}, "notes": ["The slopes leave out spin–orbit coupling, which can change them.", "The remaining notes are on the crystal's structure and ground state.", "The gap in r²SCAN is typically 20 to 30% too narrow, by our tests."], "caution": "The crystal's structure or ground state is in some doubt; see the notes after the results.", "values": {"gap_slope_with_pressure_meV_per_GPa": 65.7, "gap_slope_with_log_volume_eV": -10.1, "least_direct_gap_slope_with_log_volume_eV": -10.1, "hydrostatic_bulk_modulus_GPa": 153}, "structure": {"cell": {"a": 5.736, "b": 5.754, "c": 9.925, "beta": 125.2}, "sites": [["Sr", "4e", 0.2563, 0.0298, 0.75], ["In", "2a", 0, 0, 0], ["Sb", "2d", 0.5, 0, 0.5], ["O", "4e", 0.1901, 0.016, 0.2604], ["O", "4e", 0.2628, 0.7064, 0.0362], ["O", "4e", 0.3338, 0.2258, 0.038]], "relaxed_in": "r²SCAN", "starting_structure": "a calculated one from the Materials Project"}, "ground_state": {"method": "r²SCAN", "program": "dft", "energy_above_hull_meV_per_atom": 0, "band_gap_eV": 2.64, "band_gap_with_spin_orbit_eV": 2.64, "magnetic_order": "none"}, "notes_on_the_results": {"notes": ["With 2% less and more volume (steps of 0.02 in ln V), and the shape and atoms relaxed, the pressure changes by +3.21 and −2.92 GPa, which is a bulk modulus of 153 GPa. Each 1% of volume changes a by 0.30%, b by 0.36% and c by 0.32%, and the angles too.", "The r²SCAN gap changes by +205 meV when squeezed and by −197 meV when stretched, so dE/d ln V is −10.06 eV and dE/dP is 65.7 meV per GPa.", "The least direct gap changes by +206 meV when squeezed and by −199 meV when stretched, so its dE/d ln V is −10.12 eV and its dE/dP is 66.1 meV per GPa.", "The remaining notes are on the crystal's structure and ground state.", "Learned potentials relaxed some other structures of this formula and put them higher, and DFT didn't calculate them, so one may still be lower."]}, "run_times": {"this_property": ["r²SCAN relaxation in a fixed cell, 7 runs (20 atoms, 150 k-points): from 12 s (1 step) to 21 s (4 steps) on 16 vCPUs (AMD EPYC), summing to 1.9 min.", "r²SCAN single point with band energies, 3 runs (20 atoms, 36 k-points, bands at 59 k-points): 8 to 11 s each on 16 vCPUs (AMD EPYC), summing to 29 s.", "Together these used 38 vCPU-minutes."]}}